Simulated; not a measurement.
{"material": "amorphous Ge₃₁As₁₈Se₂₇Te₂₄", "family": "selector and phase-change alloys", "design": {"base": "Te", "second": "Ge", "second_percent": 31, "third": "Se", "third_percent": 27, "fourth": "As", "fourth_percent": 18}, "nominal_atomic_percent": {"As": 18.0, "Ge": 31.0, "Se": 27.0, "Te": 24.0}, "method": "A learned potential (a NEP) cooled 6 melts of about 100 atoms (starting temperature 1200 K) at 0.7 K/ps, under 0.3 GPa, and another, PET-MAD, annealed them. r²SCAN+rVV10 then relaxed each glass's atoms and volume at 0 K. The melts were cooled under a load, which was chosen to bring six trial glasses near their measured densities. So fast a quench leaves more disorder than a real glass has, and the composition may really crystallise or unmix. VASP then calculated the cells in r²SCAN+rVV10 at one k-point, without spin. A cell counts as relaxed if no force is over 0.15 eV/Å. A learned potential proposes how the ions follow a strain or a field, and directions in which it slides are pinned. That can leave one cell's modulus a fifth too high. The moduli are Voigt's averages, an upper bound. Neighbours are counted within 0.4 Å of the sum of their covalent radii but not across four-membered rings, and their means are over the atoms. The mean bond length averages each kind of bond's median. The formation energy is from the elements' crystals and molecules, whose runs had their own cutoff and k-meshes, with no correction. The electrons' responses are plain r²SCAN's. The spectrum is of independent electrons on a finer mesh, with the empty bands raised by HSE06's shift. Tauc's line is fitted where α is 100,000 to 400,000 per cm. The index is at 1550 nm, from that spectrum alone. The index leaves out the defects' absorption, below the Tauc gap or under 0.25 eV in r²SCAN. A nearly gapless cell's index can be a fifth from the others'.", "check_against_measurements": {"summary": "Against measurements on chalcogenide films and glasses, this method's mean error, and its root-mean-square error in a change, were: density 3% low and 4% (32 cases, and 1 with no value); Young's modulus 14% low and 20% (32 cases); index 7% high and 11% (18 cases); dielectric constant κ 4% high and 24% (8 cases, and 2 with no value); Tauc gap 22% low and 29% (27 cases). Over amorphous materials of all sorts, they were 1% high and 2% for 50 bond lengths, and 1% high and 13% for 53 coordination numbers. Between like materials the Tauc gap did no better than predicting no change. There were too few cases to judge dielectric constant κ. No formation energy or thermal conductivity was compared.", "properties": {"density": {"bar": "met", "least_change_taken_as_resolved": "10%"}, "Young's modulus": {"bar": "missed, with an error in a change of 20%, against a bar of 13% and 44% for predicting no change", "least_change_taken_as_resolved": "22%"}, "refractive index": {"bar": "missed, with an error in a change of 11%, against a bar of 3.5% and 22% for predicting no change", "least_change_taken_as_resolved": "13%"}, "mean bond length": {"bar": "missed, with an error in a change of 2.7% among films, against a bar of 2% and 22% for predicting no change", "least_change_taken_as_resolved": "4%"}, "mean coordination number": {"bar": "missed, with an error in a change of 13% (15% among films), against a bar of 10% and 69% for predicting no change", "least_change_taken_as_resolved": "17%"}}, "failed": {"Tauc gap, between like materials": "an error in a change of 29%, against a bar of 9% and 24% for predicting no change"}}, "remarks": ["Tauc's line is fitted to the cells' mean r²SCAN spectrum of independent electrons, raised by that much, where α is 100,000 to 400,000 cm⁻¹."], "density_g_per_cm3": {"mean": 4.918, "standard_error": 0.028, "cells": 6}, "youngs_modulus_gpa": {"mean": 24.291, "standard_error": 1.164, "cells": 6}, "refractive_index": {"mean": 3.708, "standard_error": 0.076, "cells": 4}, "static_dielectric_constant": {"mean": 16.335, "standard_error": 0.624, "cells": 2}, "tauc_gap_ev": {"mean": 0.796, "standard_error": 0.054, "cells": 4}, "mean_coordination": {"mean": 2.807, "standard_error": 0.012, "cells": 6}, "mean_bond_length_angstrom": {"mean": 2.517, "standard_error": 0.004, "cells": 6}, "formation_energy_ev_per_atom": {"mean": -0.033, "standard_error": 0.003, "cells": 6}, "reuss_lower_bound_on_youngs_modulus_gpa": 22.59, "neighbours": {"As": {"As": {"number": 0.944, "median_distance_angstrom": 2.505}, "Ge": {"number": 1.093, "median_distance_angstrom": 2.491}, "Se": {"number": 0.361, "median_distance_angstrom": 2.424}, "Te": {"number": 0.657, "median_distance_angstrom": 2.633}}, "Ge": {"As": {"number": 0.634, "median_distance_angstrom": 2.491}, "Ge": {"number": 0.312, "median_distance_angstrom": 2.529}, "Se": {"number": 1.602, "median_distance_angstrom": 2.408}, "Te": {"number": 1.22, "median_distance_angstrom": 2.647}}, "Se": {"As": {"number": 0.241, "median_distance_angstrom": 2.424}, "Ge": {"number": 1.84, "median_distance_angstrom": 2.408}}, "Te": {"As": {"number": 0.493, "median_distance_angstrom": 2.633}, "Ge": {"number": 1.576, "median_distance_angstrom": 2.647}, "Se": {"number": 0.021, "median_distance_angstrom": 2.554}, "Te": {"number": 0.083, "median_distance_angstrom": 2.771}}}, "spectrum": {"note": "Near and below the gap it includes the defect states that so fast a quench leaves.", "photon_energy_ev": [0.3, 0.8, 1.3, 1.8, 2.3, 2.8, 3.3, 3.8], "epsilon_2": [0.0, 1.788, 3.77, 6.825, 8.973, 10.417, 11.113, 11.623]}, "notes_on_the_results": {"remarks": ["Cell 1 gave no response to a field. Its ε∞ was very uneven or far too large, as a level in the gap can make it, and is left out.", "Cell 2 gave no response to a field. Its ε∞ was very uneven or far too large, as a level in the gap can make it, and is left out.", "HSE06's highest filled and lowest empty levels at Γ, which may be a defect's, lie 0.86, 0.69, 1.01, 0.71 eV apart in the cells. It puts the six levels on each side of the gap 0.36 eV further apart, on average, than r²SCAN does.", "The cells' own indices are 3.652, 3.834, 3.519, 3.827, and those cells' mean density is 4.958 g/cm³.", "These cells' mean spectrum absorbs at the index's wavelength (α is about 20,000 cm⁻¹), so that figure is the real part."]}, "run_times": ["melt and quench on a learned NEP in LAMMPS, and an anneal on PET-MAD-S 1.6, 6 runs (100 atoms): 988 to 1,171 s each on 4 vCPUs (AMD EPYC).", "r²SCAN+rVV10 relaxation in VASP, 6 runs (100 atoms): 268 to 1,312 s each on 16 vCPUs (AMD EPYC, Intel Xeon).", "r²SCAN response to a field in VASP, 4 runs (100 atoms): 1,253 to 4,115 s each on 16 vCPUs (AMD EPYC, Intel Xeon).", "r²SCAN+rVV10 force constants in VASP, 4 runs (100 atoms): 514 to 703 s each on 16 vCPUs (AMD EPYC, Intel Xeon).", "r²SCAN+rVV10 elastic constants in VASP, 6 runs (100 atoms): 662 to 1,943 s each on 16 vCPUs (AMD EPYC, Intel Xeon).", "HSE06 levels in VASP, 4 runs (100 atoms): 141 to 266 s each on 16 vCPUs (AMD EPYC, Intel Xeon).", "r²SCAN optical spectrum in VASP, 4 runs (100 atoms): 523 to 840 s each on 16 vCPUs (AMD EPYC)."]}